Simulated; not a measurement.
{"subject": "A step of wet etching: the Ge–Ge bond of GeH₂(GeH₃)–GeH₃, attacked in water by H₂O₂, as an oxidant, with 1 further water molecule", "context": "The cluster is a free molecule that stands for one site of germanium, with no lattice to hold it. The etchant is met in peroxide baths. Clusters and etchants are crossed systematically, so this needn't be a workable etch, and one step's rate isn't a film's etch rate.", "cluster_smiles": "[GeH3][GeH2:1][GeH3:2]", "etchant_smiles": "[OH:3][OH:4]", "numbered_atoms": "1 is the centre, 2 leaves it, and 3 or an atom like it attacks, and parts from 4. Protons on N, O, S and halogens are free to move, so the names are of the starting forms.", "total_charge": 0, "method": {"search": "A learned potential (OrbMol-v2), with a correction for the solvent that we fitted to DFT, searched at random for the complexes, intermediates and saddles, with protons passing directly or by way of the other molecules. It kept only paths on which the named etchant breaks the named bond, though a water may bind the centre too, and which leave the cluster's other bonds whole. So an attack by another of the molecules, on another bond or on a capping group may be faster. Most of that search ran on a quicker network that we taught to copy the potential, which then refined the lowest. A further search sought only a 1,2-shift, in which the oxidant's O binds one end of the bond, and the other end moves on to it as the oxidant splits. All structures are closed shells, so no path by way of radicals, or of the solid's own electrons and holes, was searched.", "structures_and_vibrations": "B3LYP-D4 in PySCF, in a C-PCM continuum of water with SMD's radii (but at least 2 Å for metals), then converged the lowest candidates, followed each saddle downhill to both its ends by relaxations in short steps, and gave the vibrations, by differences of its forces. Its basis is def2-SVP on H to F, and def2-TZVP on heavier atoms without the main groups' f functions, with diffuse functions on N, chalcogens and halogens. Every structure, vibration and energy here is from DFT or beyond. ", "energies": "Final energies are single points by PySCF, in the def2-TZVPD basis with density fitting, in SMD's continuum of water at 25 °C, with SMD18's radii for Br and I and at least 2 Å for each metal. Elements past Kr have def2's scalar-relativistic core potentials, and there is no other relativity, no spin–orbit coupling and no counterpoise correction. The second continuum is C-PCM, with 1.2 times the van der Waals radii (1.32 Å for H, and at least 2.4 Å for metals) and no surface tensions. The values in a vacuum are on the same structures. There most ions with two or more negative charges don't bind their last electrons, which only the basis holds in. CCSD(T) is a composite estimate of its basis limit in a vacuum, with ωB97M-V's solvation energy added: Hartree–Fock in quadruple zeta, MP2's correlation extrapolated from triple and quadruple zeta (both by PySCF), and Psi4's DLPNO-CCSD(T) less its local MP2 in triple zeta, with its normal cut-offs, but for a tight one on pairs and looser ones on triples. The bases are jun-cc-pV(n+d)Z for H, B to F and Al to Cl, cc-pwCVnZ for the d block, and aug-cc-pwCVnZ less its highest diffuse shell for the heavier p block, with core potentials from Cu on. The d block's outer cores and the heavier p block's d shells are correlated, and other cores are frozen. On 14 small reactions of ours, the local approximation was 0.014 eV (0.6% of their mean size) from canonical CCSD(T) on average, and at most 0.04 eV (3%), and bound every complex a little too weakly.", "charges_and_bond_orders": "Charges, Wiberg's bond orders (both in intrinsic atomic orbitals) and frontier levels are ωB97M-V's in SMD. Atoms are numbered by their lines in that point's own structure, and angles are in degrees.", "free_energies": "A free energy adds to each method's energy the zero-point and thermal terms of a rigid rotor and harmonic oscillator, with Grimme's free-rotor entropy for soft modes, at 1 mol/L. Each state is the lowest arrangement that was found for it, with no symmetry number or entropy of conformers, so values are for one bond. Changes of conformer and of hydrogen bonds, the moves of protons away from an intermediate's centre or within the reactants' and products' complexes, and a metal's uptake of water are all taken to be fast.", "barriers_and_rates": "The barrier is the largest rise in free energy along the path, from the separate reactants, their complex, or any intermediate that is reached before that rise's top. B3LYP-D4, with estimated thermal terms, judges which minima off the path are so reached. But where such a minimum seemed deep enough to raise the barrier, and its way in lay within about 30 kJ/mol of that top, ωB97M-V at 25 °C settles it for all methods. Every method's barrier is along the path that is lowest by ωB97M-V, which needn't be its own lowest. Rates are Eyring's, with no tunnelling or recrossing. The continuum is that of pure water at 25 °C at every temperature, which is a rough stand-in for a hot or concentrated bath, and its own entropy is counted in the energy. Bringing molecules together costs a gas's entropy here, so a barrier from the separate reactants probably grows too fast with temperature, by roughly 15 kJ/mol in 100 K, and these rates give no reliable activation energy."}, "known_errors": "These calculations missed their check against measurements, in every method. On 31 measured rates of molecules in water, ωB97M-V's barriers are 13 kJ/mol (17%) off on average, which is over a hundredfold in rate. It orders 49 of 53 clearly different pairs of molecules' rates rightly, but its differences are about as far off as the measured ones are large. Against 19 etch rates of Si, Ge and their compounds, each taken as one site's barrier, it's 27 kJ/mol (30%) off, and orders only 16 of 21 clear pairs rightly, so it doesn't predict selectivities. Its 22 activation energies are 30 kJ/mol (51%) too low on average. No molecule tested an oxidation, fluoride's attack on Si, or any bond of Si or Ge but Si–O, and nothing tested HfO₂, ZrO₂, a low-k film or any III–V compound but AlN. For bonds of Ge, ωB97M-V rightly makes SiGe slower than Si in TMAH, but with a barrier 40 kJ/mol (46%) too high. That of Ge in H₂O₂ is 57 (83%) too high, which wrongly makes it slower than Si there, though it really etches far faster. In our oxidations by peroxides, ωB97M-V is on average 14 kJ/mol (about 12% of the barrier) above CCSD(T) at 100 highest saddles whose O–O is over 1.7 Å, by up to 49, but on average level with it at 292 shorter ones. So a barrier with a long O–O is probably too high, and its choice between two mechanisms with unlike O–O lengths is unreliable. The products' complex is the lowest oxidised form that was found, which may lie further steps beyond the last saddle. In our own tests, three new searches in place of the one, with an earlier and less thorough way of following them up, moved 102 barriers by 4 kJ/mol (6%) on average, 13 of them by over 10, and by at most 26. Converging and vibrating the structures again in a triple-zeta basis on every atom moved 21 smaller cases' barriers by 1.2 kJ/mol (1.4%) on average, and by at most 4. The forces leave out the grid's response. Adding it, on a finer grid, moved 34 structures' free energies by 0.3 kJ/mol on average (0.4% of a typical barrier), and by at most 3.", "separate_reactants": {"about": "The zero of every level is the cluster alone at 1 mol/L, and the etchant together with its waters at 1 mol/L, each in the continuum.", "cluster": {"centre": "Ge2", "centre's_charge": 0.15, "centre's_neighbours": [{"atoms": "Ge2–Ge3", "group": "GeH₃, which leaves", "length_ang": 2.437, "bond_order": 0.99, "charge": 0.28}, {"atoms": "Ge2–Ge1", "group": "GeH₃", "length_ang": 2.437, "bond_order": 0.99, "charge": 0.28, "angle_from_the_leaving_atom": 111}, {"atoms": "Ge2–H7", "group": "H", "length_ang": 1.546, "bond_order": 0.97, "charge": -0.08, "angle_from_the_leaving_atom": 110}, {"atoms": "Ge2–H8", "group": "H", "length_ang": 1.546, "bond_order": 0.97, "charge": -0.08, "angle_from_the_leaving_atom": 110}], "highest_filled_eV": -9.348, "lowest_empty_eV": 1.337}, "etchant_with_its_waters": {"molecules": "H₂O₂ + H₂O", "highest_filled_eV": -10.835}}, "mechanism": "oxidation in one step", "lowest_path_found": [{"point": "the reactants' complex", "molecules": "Ge₃H₈ + H₂O₂ + H₂O", "free_energy_at_25_C_kJ_per_mol": {"ωB97M-V": 29.2, "PBE0-D3(BJ)": 27.0, "r²SCAN-D4": 29.4, "LC-ωPBE-D3(BJ)": 29.2, "ωB97M-V in C-PCM": 44.0}, "energy_without_thermal_terms_by_ωB97M-V_kJ_per_mol": -21.2, "centre": "Ge2", "centre's_charge": 0.14, "centre's_neighbours": [{"atoms": "Ge2–Ge3", "group": "GeH₃, which leaves", "length_ang": 2.435, "bond_order": 0.99, "charge": 0.28}, {"atoms": "Ge2–Ge1", "group": "GeH₃", "length_ang": 2.436, "bond_order": 1.0, "charge": 0.28, "angle_from_the_leaving_atom": 112}, {"atoms": "Ge2–H10", "group": "H", "length_ang": 1.546, "bond_order": 0.97, "charge": -0.07, "angle_from_the_leaving_atom": 109}, {"atoms": "Ge2–H11", "group": "H", "length_ang": 1.546, "bond_order": 0.96, "charge": -0.08, "angle_from_the_leaving_atom": 110}]}, {"point": "saddle 1", "what": "Between the two ends of its descents, Ge2–O4 forms, Ge3–O4 forms, Ge2–Ge3 breaks and O4–O5 breaks.", "unstable_mode_per_cm": "449i", "that_mode_mostly_changes": ["O4–O5", "Ge3–O4", "Ge2–O4"], "free_energy_at_25_C_kJ_per_mol": {"ωB97M-V": 181.5, "PBE0-D3(BJ)": 176.0, "r²SCAN-D4": 154.2, "LC-ωPBE-D3(BJ)": 204.9, "ωB97M-V in C-PCM": 185.8}, "energy_without_thermal_terms_by_ωB97M-V_kJ_per_mol": 132.7, "centre": "Ge2", "centre's_charge": 0.24, "centre's_neighbours": [{"atoms": "Ge2–Ge3", "group": "GeH₃(O), which leaves", "length_ang": 2.525, "bond_order": 0.82, "charge": 0.32}, {"atoms": "Ge2–Ge1", "group": "GeH₃", "length_ang": 2.43, "bond_order": 0.99, "charge": 0.27, "angle_from_the_leaving_atom": 118}, {"atoms": "Ge2–O4", "group": "O(Ge)(O)", "length_ang": 2.335, "bond_order": 0.21, "charge": -0.56, "hydrogen_bonds_accepted": 0, "angle_from_the_leaving_atom": 60}, {"atoms": "Ge2–H10", "group": "H", "length_ang": 1.546, "bond_order": 0.95, "charge": -0.09, "angle_from_the_leaving_atom": 116}, {"atoms": "Ge2–H11", "group": "H", "length_ang": 1.572, "bond_order": 0.89, "charge": -0.14, "angle_from_the_leaving_atom": 97}], "other_changing_bonds": [{"atoms": "Ge3–O4", "length_ang": 2.436, "bond_order": 0.19}, {"atoms": "O4–O5", "length_ang": 1.648, "bond_order": 0.73}]}, {"point": "the products' complex", "molecules": "Ge₃H₈O + 2 H₂O", "free_energy_at_25_C_kJ_per_mol": {"ωB97M-V": -328.3, "PBE0-D3(BJ)": -313.5, "r²SCAN-D4": -321.8, "LC-ωPBE-D3(BJ)": -326.6, "ωB97M-V in C-PCM": -311.9}, "energy_without_thermal_terms_by_ωB97M-V_kJ_per_mol": -375.1, "centre": "Ge2", "centre's_charge": 0.68, "centre's_neighbours": [{"atoms": "Ge2–Ge3", "group": "GeH₃(O), which leaves", "length_ang": 3.254, "bond_order": 0, "charge": 0.81}, {"atoms": "Ge2–Ge1", "group": "GeH₃", "length_ang": 2.437, "bond_order": 0.97, "charge": 0.26}, {"atoms": "Ge2–O4", "group": "O(Ge)", "length_ang": 1.84, "bond_order": 0.7, "charge": -0.89, "hydrogen_bonds_accepted": 2}, {"atoms": "Ge2–H10", "group": "H", "length_ang": 1.539, "bond_order": 0.95, "charge": -0.09}, {"atoms": "Ge2–H11", "group": "H", "length_ang": 1.543, "bond_order": 0.94, "charge": -0.09}]}], "barrier": {"at_25_C_kJ_per_mol": {"ωB97M-V": 181.5, "PBE0-D3(BJ)": 176.0, "r²SCAN-D4": 154.2, "LC-ωPBE-D3(BJ)": 204.9, "ωB97M-V in C-PCM": 185.8}, "range_over_the_methods_kJ_per_mol": 50.7, "that_range_as_percent_of_ωB97M-V's_barrier": 28, "by_ωB97M-V_it_runs": "from the separate reactants to saddle 1", "its_parts_by_ωB97M-V_kJ_per_mol": {"energy_in_a_vacuum": 141.2, "the_continuum": -8.5, "zero_point_energy": 1.1, "thermal_enthalpy": 0.1, "minus_T_times_entropy": 47.6}, "the_same_rise_by_the_structures'_B3LYP-D4_kJ_per_mol": 173.9}, "rates": [{"celsius": 25, "barrier_by_ωB97M-V_kJ_per_mol": 181.5, "log10_of_the_rate_per_second_with_1_mol_per_L_of_etchant": {"ωB97M-V": -19.0, "PBE0-D3(BJ)": -18.0, "r²SCAN-D4": -14.2, "LC-ωPBE-D3(BJ)": -23.1, "ωB97M-V in C-PCM": -19.8}, "log10_of_the_dilute_rate_constant_from_the_separate_reactants_by_ωB97M-V_L_per_mol_s": -19.0}, {"celsius": 80, "barrier_by_ωB97M-V_kJ_per_mol": 190.6, "log10_of_the_rate_per_second_with_1_mol_per_L_of_etchant": {"ωB97M-V": -15.3, "PBE0-D3(BJ)": -14.5, "r²SCAN-D4": -11.3, "LC-ωPBE-D3(BJ)": -18.8, "ωB97M-V in C-PCM": -16.0}}], "rival_saddles": [{"between_the_same_states_as": "saddle 1", "point": "saddle 2", "what": "Between the two ends of its descents, Ge2–O4 forms, Ge3–O4 forms, Ge2–Ge3 breaks, O4–O5 breaks, H15 moves from O4 to O6 and H18 moves from O6 to O5.", "unstable_mode_per_cm": "526i", "that_mode_mostly_changes": ["O4–O5", "Ge2–O4", "Ge3–O4"], "free_energy_at_25_C_kJ_per_mol": {"ωB97M-V": 187.1, "PBE0-D3(BJ)": 159.0, "r²SCAN-D4": 115.3, "LC-ωPBE-D3(BJ)": 219.2, "ωB97M-V in C-PCM": 189.9}, "energy_without_thermal_terms_by_ωB97M-V_kJ_per_mol": 145.7, "centre": "Ge2", "centre's_charge": 0.28, "centre's_neighbours": [{"atoms": "Ge2–Ge3", "group": "GeH₃(O), which leaves", "length_ang": 2.638, "bond_order": 0.63, "charge": 0.41}, {"atoms": "Ge2–Ge1", "group": "GeH₃", "length_ang": 2.467, "bond_order": 0.92, "charge": 0.26, "angle_from_the_leaving_atom": 95}, {"atoms": "Ge2–O4", "group": "OH(Ge)(O)", "length_ang": 2.32, "bond_order": 0.28, "charge": -0.46, "hydrogen_bonds_accepted": 0, "angle_from_the_leaving_atom": 55}, {"atoms": "Ge2–H10", "group": "H", "length_ang": 1.54, "bond_order": 0.96, "charge": -0.08, "angle_from_the_leaving_atom": 111}, {"atoms": "Ge2–H11", "group": "H", "length_ang": 1.54, "bond_order": 0.96, "charge": -0.07, "angle_from_the_leaving_atom": 122}], "other_changing_bonds": [{"atoms": "Ge3–O4", "length_ang": 2.309, "bond_order": 0.28}, {"atoms": "O4–O5", "length_ang": 1.825, "bond_order": 0.6}]}], "net_reaction": {"about": "That bond's reaction with the neutral reagent, between separate molecules in the continuum with no explicit water, each at 1 mol/L but for water, which is pure. The path's own products may differ from these, as by taking up water. Against eight measured equilibria, ωB97M-V's net reactions are 28 kJ/mol (109%) too favourable for the four in which HF replaces a borate's OH, and 6 (47%) off on average for the rest.", "smiles": "OO + [GeH3][GeH2][GeH3] >> O + [GeH3][O][GeH2][GeH3]", "free_energy_at_25_C_kJ_per_mol": {"ωB97M-V": -341.5, "PBE0-D3(BJ)": -325.2, "r²SCAN-D4": -334.5, "LC-ωPBE-D3(BJ)": -339.6, "CCSD(T)": -347.4, "ωB97M-V in C-PCM": -335.0}, "energy_without_thermal_terms_by_ωB97M-V_kJ_per_mol": -354.6}, "starts_in_the_search": 14638, "doubts": ["Some of these results are doubtful; see the notes after them."], "series": ["Ge–GeH₃, with H or GeH₃ on the centre, in which what changes is the number of GeH₃ groups on the centre", "Ge(GeH₃)–GeH₃, with H or OH on the centre, in which what changes is the number of OH groups on the centre", "Ge(GeH₃)–GeH₃, with H or F on the centre, in which what changes is the number of F groups on the centre", "MH₂ with two M′H₃ groups, one of which leaves, in which what changes is the elements M and M′", "GeH₂(GeH₃)–GeH₃ with each etchant"], "structures_ang": {"the separate cluster": ["Ge 0.078 -1.775 1.013", "Ge -0.942 0.286 0.205", "Ge 0.616 1.564 -1.163", "H 1.325 -1.458 1.865", "H -0.905 -2.591 1.881", "H 0.518 -2.656 -0.175", "H -2.202 -0.053 -0.624", "H -1.400 1.145 1.406", "H -0.028 2.865 -1.689", "H 1.074 0.728 -2.376", "H 1.867 1.945 -0.344"], "the reactants' complex": ["Ge 0.310 2.138 -0.338", "Ge 1.348 0.237 0.777", "Ge 2.071 -1.468 -0.804", "O -2.464 0.544 1.736", "O -2.595 -0.875 1.533", "O -1.907 -1.056 -1.069", "H -0.330 3.106 0.680", "H -0.792 1.685 -1.319", "H 1.366 2.917 -1.150", "H 2.572 0.739 1.578", "H 0.367 -0.383 1.797", "H 2.988 -0.851 -1.881", "H 0.860 -2.101 -1.525", "H 2.844 -2.601 -0.097", "H -1.534 0.639 2.015", "H -2.347 -0.976 0.572", "H -1.071 -1.542 -1.161", "H -1.683 -0.151 -1.345"], "saddle 1": ["Ge -0.886 1.787 0.974", "Ge 0.461 -0.197 1.367", "Ge 2.715 -0.347 0.238", "O 0.593 -0.362 -0.958", "O -0.389 -0.432 -2.280", "O -2.352 -1.550 -1.078", "H 0.005 2.932 0.445", "H -1.967 1.507 -0.093", "H -1.600 2.303 2.246", "H -0.385 -1.492 1.376", "H 0.988 -0.097 2.845", "H 3.080 -1.664 -0.476", "H 3.141 0.855 -0.628", "H 3.634 -0.290 1.497", "H -0.606 0.508 -2.422", "H -1.222 -0.854 -1.849", "H -3.148 -0.993 -1.051", "H -2.062 -1.614 -0.152"], "the products' complex": ["Ge 1.316 -2.230 -0.858", "Ge 0.363 -1.081 1.068", "Ge -2.153 0.293 -0.472", "O -0.567 0.374 0.432", "O 1.282 1.757 -1.140", "O -0.330 2.595 2.033", "H 0.188 -2.768 -1.758", "H 2.179 -1.246 -1.673", "H 2.197 -3.407 -0.397", "H 1.401 -0.443 2.009", "H -0.656 -1.925 1.861", "H -3.078 -0.648 0.317", "H -2.649 1.744 -0.488", "H -1.850 -0.245 -1.879", "H 0.616 1.297 -0.579", "H 1.769 1.033 -1.561", "H -0.415 1.795 1.460", "H 0.385 3.106 1.626"], "saddle 2": ["Ge 0.620 0.144 -3.091", "Ge 1.076 -0.098 -0.679", "Ge -0.988 1.346 0.107", "O 0.420 0.193 1.527", "O 0.855 -0.036 3.285", "O -0.995 -2.075 1.778", "H -0.741 -0.492 -3.439", "H 1.727 -0.560 -3.908", "H 0.581 1.636 -3.481", "H 2.404 0.604 -0.338", "H 1.170 -1.605 -0.378", "H -1.520 1.601 -1.334", "H -0.472 2.674 0.680", "H -2.155 0.760 0.915", "H -0.127 -0.648 1.600", "H 1.309 0.821 3.344", "H -1.475 -2.282 0.960", "H -1.687 -1.983 2.452"]}, "notes_on_the_results": {"doubts": ["For saddle 2: Its closed shell is unstable: letting the spins polarise lowers PBE0's energy by 0.01 eV in a small basis, but the energies are the closed shell's.", "By PBE0-D3(BJ) and r²SCAN-D4, saddle 2 is lower than saddle 1, so their own lowest path would cross that one."]}, "run_times": ["search by a learned potential (OrbMol-v2) plus a model of solvation, 4 runs (7 to 18 atoms): 68 to 1,161 s each on 16 vCPUs (AMD EPYC).", "convergence of saddles, with the descents to their ends, by B3LYP-D4 in C-PCM water, in PySCF, 2 runs (18 atoms): 582 to 753 s each on 8 vCPUs (AMD EPYC).", "relaxation of the lowest candidates by B3LYP-D4 in C-PCM water, in PySCF, 2 runs (18 atoms): 279 to 324 s each on 8 vCPUs (AMD EPYC).", "search by a learned potential (OrbMol-v2) plus a model of solvation, 2 runs (18 atoms): 244 to 381 s each on 32 vCPUs (AMD EPYC).", "vibrations by B3LYP-D4 in C-PCM water, in PySCF, 5 runs (12 to 18 atoms): 108 to 388 s each on 16 vCPUs (AMD EPYC, Intel Xeon).", "def2-TZVPD single points in PySCF, in four functionals in SMD water, and in ωB97M-V also in C-PCM and a vacuum, 9 runs (3 to 18 atoms): 18 to 694 s each on 4 vCPUs (AMD EPYC, Intel Xeon).", "relaxation of the lowest candidates by B3LYP-D4 in C-PCM water, in PySCF, 5 runs (3 to 12 atoms): 17 to 158 s each on 4 vCPUs (AMD EPYC, Intel Xeon).", "vibrations by B3LYP-D4 in C-PCM water, in PySCF, 4 runs (3 to 11 atoms): 7 to 227 s each on 4 vCPUs (AMD EPYC).", "search by a learned potential (OrbMol-v2) plus a model of solvation, 3 runs (3 to 7 atoms): 10 to 306 s each on 4 vCPUs (AMD EPYC)."]}